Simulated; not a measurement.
{"formula": "ZrNbAl2", "space_group": "Pnma", "property": "plasma frequency and Fermi velocity", "method": {"name": "r²SCAN", "program": "The DFT code and BoltzTraP2 26.3.1", "known_error": "In our tests on 28 metals, its plasma frequencies missed the measured ones by 13% in the median and were mostly too high, most of all in the magnets Fe and FeSn, at 1.7 and 2.6 times the measured."}, "notes": ["BoltzTraP2 interpolated the bands from 840 irreducible k-points. The sums over the Fermi surface are at 300 K, without spin–orbit coupling. The plasma frequency is Drude's, unscreened. All electrons are taken to have one mean free path λ, which isn't calculated. Correlations that make electrons heavier are left out."], "values": {"plasma_frequency_eV": 3.02, "rms_fermi_velocity_1e5_m_per_s": 3.85, "resistivity_times_mean_free_path_1e-16_ohm_m2": 21.6, "lowest_plasma_frequency_eV": 2.22, "highest_plasma_frequency_eV": 3.97, "resistivity_times_mean_free_path_along_best_axis_1e-16_ohm_m2": 12.7, "resistivity_times_mean_free_path_along_worst_axis_1e-16_ohm_m2": 40.0}, "structure": {"cell": {"a": 7.364, "b": 3.737, "c": 10.698}, "sites": [["Zr", "4c", 0.2245, 0.25, 0.1998], ["Nb", "4c", 0.4514, 0.25, 0.9085], ["Al", "4c", 0.0717, 0.25, 0.8384], ["Al", "4c", 0.3027, 0.25, 0.4862]], "relaxed_in": "r²SCAN", "starting_structure": "a calculated one from the Alexandria database"}, "ground_state": {"method": "r²SCAN", "program": "dft", "energy_above_hull_meV_per_atom": 111, "magnetic_order": "none"}, "notes_on_the_results": {"notes": ["The plasma frequency is 3.97 eV along b, 2.60 along c and 2.22 along a, with a root mean square of 3.02. On their own k-mesh, these sums have 0.44 states per eV and atom at the Fermi level.", "The resistivity times λ is 12.7 × 10⁻¹⁶ Ω m² along b, 28.9 along c and 40.0 along a, with a harmonic mean of 21.6."]}, "run_times": {"this_property": ["r²SCAN single point with band energies, 7 runs (16 atoms, 162 k-points): from 13 s (bands at 60 k-points) to 28 s (bands at 840 k-points) on 16 vCPUs (AMD EPYC), summing to 2.2 min.", "BoltzTraP2, band interpolation and Boltzmann transport, 4 runs (16 atoms, 10 bands): from 2 s (60 irreducible k-points) to 6 s (840 irreducible k-points) on 4 vCPUs (Intel Xeon), summing to 14 s.", "Together these used 36 vCPU-minutes."]}}